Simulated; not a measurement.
{"material": "amorphous SiO₂/largely crystalline HfO₂ with an oxide layer of 50% Be and 50% V, at 10.9×10¹⁴ cations/cm²", "family": "thinner and thicker dipole layers between amorphous silica and largely crystalline hafnia", "design": {"dopant": "V", "codopant": "Be", "share": 50, "cations": 12}, "added_cations_1e14_per_cm2": {"Be": 5.44, "V": 5.44}, "method": "Learned potentials made this structure. NEP89 quenched the two films, and PET-MAD relaxed them, and then, with every mass set to 25 u, melted the middle of the stack at 5000 K, held it at 3200 K for 4.5 ps, cooled it to 1400 K in 9 ps and then to 100 K, and relaxed it. r²SCAN at 500 eV (PAW, Γ point, dipole correction) then relaxed it for up to 12 steps, towards 0.12 eV/Å. Atoms tagged 0 stayed where the potentials put them, and those tagged 2 moved as one body. The undoped stacks' and crystalline oxides' values were calculated beforehand in the DFT code, with the same PAW files. A threshold shift is the vacuum step of a blank, which is the same stack with a layer of HfO₂, less this stack's. The blank's layer has as many cations as this one. What HSE06 adds to the blank is taken from a blank with eight. No cell was tested for whether bonds still join the silica to the hafnia.", "check_against_measurements": "At this dose the method failed its check. With La, Al and Y, mean shifts from the blank were 0.37 V off, where predicting no shift gives 0.29, though the three came out in the measured order. From the stack with no layer, which wasn't the check's zero, they were 0.20 V off. The measured values were interpolated or scaled from other doses, and the other elements and quantities are unchecked at this one. No measured shift was compared for Be. No measured shift was compared for V.", "limits": "There is no silicon channel, gate metal or fixed charge, and the layer was put at the interface by hand. The potentials have no explicit long-range electrostatics. PET-MAD's energies favour large dipoles more than r²SCAN's do, so it probably exaggerates differences between layers. The slab's free faces can set its gap. The melt's height is fixed by an assumed volume for each oxide, which the added thickness mostly repeats.", "note": "This is one small glass. Its step scatters from glass to glass by 0.6 to 1.2 V, depending on the layer, so only the mean of many is a prediction. A state's shares are as the DFT code divides it among the atoms, and another division would give other shares.", "zero_of_the_shifts": "The blank only adds HfO₂ to HfO₂, which should shift nothing, yet its vacuum step lies 0.41 ± 0.05 V from that of the stack with no layer, for an unknown cause. So the zero of these shifts is unsure by about that much, and those from the blank were mostly more negative than the measured ones. This layer's mean shift is negative from the blank and positive from the stack with no layer, so the calculation doesn't show which way it moves a threshold.", "threshold_shift_of_all_cells_V": {"mean": -0.042, "standard_error": 0.078, "cells": 124, "mean_from_the_stack_with_no_layer": 0.357}, "r2SCAN": {"vacuum_step_hafnia_less_silica_eV": -0.148, "slab_gap_eV": 1.254, "highest_filled_state_shares": {"O": 0.94, "Si": 0.0, "Hf": 0.06, "V": 0.0, "Be": 0.0}, "lowest_empty_state_shares": {"O": 0.27, "Si": 0.01, "Hf": 0.0, "V": 0.71, "Be": 0.01}, "threshold_shift_V": -1.711, "largest_force_left_eV_per_angstrom": 0.083, "dopants": {"Be": {"effective_coordination_number": 3.31, "oxygen_bond_angstrom": 1.604, "share_of_its_oxygens_on_Si": 0.06, "share_of_its_oxygens_on_Hf": 0.56}, "V": {"effective_coordination_number": 3.84, "oxygen_bond_angstrom": 1.717, "share_of_its_oxygens_on_Si": 0.18, "share_of_its_oxygens_on_Hf": 0.27}}, "Si_O_Si_bridges": 44, "oxygens_on_one_Si": 8, "O_O_bonds": 0}, "structure_from_the_learned_potentials": {"cell_angstrom": [10.5, 10.5, 30.0], "elements": "O Si O O O O Si O O O Si O O Si O O Si Si Si O O Si O O O Si Si O Si O O O Si O O Si Si O O Si O Si O Si O O O O Si Si O O Si O O Si O O Si O O O O O O O Si O O O Si O O O Hf O O O O O Hf O O Hf O O Hf O O O Hf O O O Hf O O O Hf O Hf O O O O O O O O O O O Hf O O Hf Hf Hf O O Hf O O Hf Hf Hf Hf Hf Hf Hf O O O Hf Hf Hf O O O O O O Hf O O V O O O Be O O O Be Be O O V O O O O V O O O Be O V V O Be O O O Be V", "tags": "010010001011001101110100101100110100100110001000000100100001011101101111112212221112112212212112212111222112122222112122222121222111111121111212111111111111111111111111111111111", "positions_angstrom": [[7.891, 5.193, 6.452], [9.326, 1.746, 10.562], [6.822, 0.282, 8.182], [1.609, 0.13, 8.132], [2.132, 1.201, 10.257], [0.536, 1.276, 6.01], [8.693, 3.921, 7.116], [8.406, 7.182, 8.153], [2.841, 9.456, 11.436], [0.491, 7.145, 8.045], [9.027, 4.576, 10.237], [7.825, 1.767, 9.989], [2.058, 3.404, 5.502], [9.74, 7.282, 9.092], [9.751, 6.039, 10.207], [6.875, 8.768, 10.043], [4.563, 2.6, 8.39], [3.841, 8.198, 11.652], [3.633, 4.03, 10.896], [7.551, 4.577, 10.876], [5.439, 8.671, 7.885], [9.501, 9.313, 11.541], [3.94, 5.146, 5.363], [1.858, 6.798, 5.772], [3.042, 5.204, 9.959], [4.308, 0.776, 6.062], [6.178, 5.391, 10.892], [3.39, 7.076, 12.677], [6.03, 9.64, 9.035], [7.02, 7.79, 5.979], [5.28, 8.861, 12.15], [3.577, 1.192, 12.337], [7.302, 1.797, 8.448], [9.744, 8.624, 10.056], [4.41, 7.724, 5.617], [0.564, 7.515, 6.449], [6.696, 8.324, 11.598], [9.622, 7.086, 5.821], [4.414, 2.258, 5.313], [3.427, 0.358, 10.86], [9.563, 0.465, 11.526], [1.221, 1.483, 8.934], [6.127, 2.892, 8.488], [3.434, 6.524, 6.099], [5.006, 4.524, 11.627], [3.928, 3.719, 7.436], [5.436, 10.142, 5.704], [4.317, 1.161, 7.653], [8.194, 6.815, 6.573], [3.628, 3.622, 5.847], [8.135, 2.38, 7.164], [9.079, 7.006, 14.235], [0.884, 2.815, 6.431], [3.536, 6.479, 7.709], [10.168, 1.46, 9.227], [1.424, 10.497, 6.51], [8.848, 4.271, 8.677], [2.868, 0.084, 5.774], [5.616, 8.594, 6.268], [9.731, 3.283, 11.007], [0.703, 9.109, 6.192], [6.584, 6.718, 11.727], [2.504, 3.598, 12.003], [4.779, 10.474, 9.95], [10.112, 3.799, 6.343], [4.009, 2.781, 9.906], [4.023, 6.288, 9.226], [1.507, 2.741, 7.947], [5.568, 5.736, 9.406], [8.062, 8.908, 12.214], [4.69, 7.021, 17.544], [3.993, 7.623, 10.13], [10.107, 8.716, 20.799], [0.626, 8.344, 18.408], [10.09, 0.639, 23.158], [8.342, 10.023, 22.871], [9.057, 1.316, 18.731], [6.59, 9.701, 24.682], [8.341, 7.299, 22.678], [8.338, 2.05, 22.671], [3.036, 4.768, 19.602], [9.811, 5.982, 16.78], [7.032, 3.411, 20.292], [4.839, 8.554, 24.26], [9.992, 6.229, 21.067], [0.911, 1.814, 13.843], [1.339, 8.555, 24.263], [1.339, 4.777, 22.873], [6.592, 0.932, 20.959], [4.839, 10.024, 22.868], [8.339, 3.301, 24.257], [8.284, 9.346, 19.157], [8.34, 4.774, 22.871], [1.979, 5.205, 15.692], [8.254, 7.612, 20.533], [3.091, 2.008, 24.627], [3.094, 7.26, 24.636], [6.88, 0.621, 17.443], [6.59, 5.888, 23.162], [3.232, 0.93, 20.992], [10.195, 10.028, 19.317], [9.605, 3.615, 15.41], [4.837, 4.776, 22.872], [6.586, 7.26, 24.63], [6.589, 2.009, 24.625], [5.619, 5.726, 17.245], [4.454, 9.643, 19.448], [4.836, 7.301, 22.676], [1.514, 5.957, 18.921], [4.837, 2.05, 22.671], [10.086, 2.007, 24.63], [1.339, 10.025, 22.87], [3.089, 0.639, 23.156], [1.336, 7.303, 22.681], [2.987, 6.244, 21.072], [8.728, 2.327, 20.517], [8.341, 8.553, 24.262], [2.976, 6.704, 14.602], [3.088, 9.701, 24.683], [1.336, 2.052, 22.673], [4.838, 3.301, 24.257], [10.091, 9.7, 24.686], [10.087, 7.258, 24.639], [1.088, 7.318, 20.519], [10.089, 5.891, 23.165], [1.488, 2.166, 20.534], [1.338, 3.303, 24.259], [6.591, 0.638, 23.155], [3.088, 5.891, 23.164], [6.385, 10.243, 19.327], [2.558, 8.812, 20.619], [4.86, 4.122, 19.318], [7.999, 6.571, 18.907], [6.683, 5.146, 19.236], [4.451, 7.984, 20.716], [5.013, 2.469, 20.577], [6.589, 4.449, 24.685], [6.642, 6.05, 21.032], [3.218, 7.097, 16.873], [10.202, 0.818, 20.998], [4.524, 6.753, 19.134], [10.089, 4.448, 24.687], [1.132, 6.831, 17.181], [3.087, 4.449, 24.687], [4.386, 5.232, 14.997], [5.207, 1.602, 16.942], [5.337, 0.289, 15.536], [1.612, 0.612, 19.017], [8.009, 4.13, 17.677], [3.011, 10.216, 19.95], [3.535, 1.558, 17.045], [1.032, 6.235, 13.307], [5.465, 8.435, 17.208], [8.334, 1.07, 17.366], [5.673, 4.881, 15.905], [10.327, 3.364, 20.515], [9.239, 1.044, 15.999], [8.677, 4.82, 16.335], [4.106, 8.447, 14.869], [0.097, 8.772, 12.606], [7.299, 5.463, 15.379], [1.178, 7.848, 15.256], [0.147, 7.486, 13.843], [2.126, 3.114, 18.783], [6.407, 8.622, 20.678], [6.806, 8.227, 14.845], [2.132, 1.789, 17.886], [3.093, 3.461, 21.084], [10.45, 2.071, 15.436], [2.502, 2.294, 13.193], [5.211, 1.543, 18.842], [3.163, 4.296, 15.348], [3.219, 2.909, 14.534], [1.062, 2.044, 16.62], [5.619, 3.128, 16.366], [7.638, 6.925, 14.775], [5.49, 9.078, 15.539]]}, "structure_after_r2SCAN": {"cell_angstrom": [10.5, 10.5, 30.0], "elements": "O Si O O O O Si O O O Si O O Si O O Si Si Si O O Si O O O Si Si O Si O O O Si O O Si Si O O Si O Si O Si O O O O Si Si O O Si O O Si O O Si O O O O O O O Si O O O Si O O O Hf O O O O O Hf O O Hf O O Hf O O O Hf O O O Hf O O O Hf O Hf O O O O O O O O O O O Hf O O Hf Hf Hf O O Hf O O Hf Hf Hf Hf Hf Hf Hf O O O Hf Hf Hf O O O O O O Hf O O V O O O Be O O O Be Be O O V O O O O V O O O Be O V V O Be O O O Be V", "tags": "010010001011001101110100101100110100100110001000000100100001011101101111112212221112112212212112212111222112122222112122222121222111111121111212111111111111111111111111111111111", "positions_angstrom": [[7.891, 5.193, 6.452], [9.338, 1.75, 10.556], [6.822, 0.282, 8.182], [1.609, 0.13, 8.132], [2.147, 1.198, 10.251], [0.536, 1.276, 6.01], [8.693, 3.921, 7.116], [8.406, 7.182, 8.153], [2.889, 9.46, 11.417], [0.491, 7.145, 8.045], [9.048, 4.576, 10.234], [7.837, 1.773, 9.982], [2.058, 3.404, 5.502], [9.74, 7.282, 9.092], [9.756, 6.047, 10.203], [6.916, 8.782, 10.018], [4.563, 2.6, 8.39], [3.927, 8.227, 11.589], [3.673, 4.059, 10.878], [7.576, 4.572, 10.872], [5.439, 8.671, 7.885], [9.576, 9.319, 11.505], [3.94, 5.146, 5.363], [1.858, 6.798, 5.772], [3.079, 5.244, 9.963], [4.308, 0.776, 6.062], [6.216, 5.404, 10.876], [3.53, 7.046, 12.559], [6.03, 9.64, 9.035], [7.02, 7.79, 5.979], [5.352, 8.905, 12.096], [3.763, 1.198, 12.232], [7.302, 1.797, 8.448], [9.768, 8.646, 10.006], [4.41, 7.724, 5.617], [0.564, 7.515, 6.449], [6.768, 8.34, 11.577], [9.622, 7.086, 5.821], [4.414, 2.258, 5.313], [3.46, 0.352, 10.816], [9.604, 0.47, 11.506], [1.221, 1.483, 8.934], [6.127, 2.892, 8.488], [3.434, 6.524, 6.099], [5.051, 4.53, 11.604], [3.928, 3.719, 7.436], [5.436, 10.142, 5.704], [4.317, 1.161, 7.653], [8.194, 6.815, 6.573], [3.628, 3.622, 5.847], [8.135, 2.38, 7.164], [9.295, 6.933, 14.072], [0.884, 2.815, 6.431], [3.536, 6.479, 7.709], [10.169, 1.466, 9.21], [1.424, 10.497, 6.51], [8.848, 4.271, 8.677], [2.868, 0.084, 5.774], [5.616, 8.594, 6.268], [9.754, 3.284, 10.994], [0.703, 9.109, 6.192], [6.634, 6.735, 11.696], [2.574, 3.593, 11.994], [4.8, 10.478, 9.908], [10.112, 3.799, 6.343], [4.007, 2.798, 9.893], [4.062, 6.31, 9.213], [1.507, 2.741, 7.947], [5.602, 5.746, 9.389], [8.145, 8.907, 12.172], [5.013, 6.962, 17.326], [4.058, 7.68, 10.057], [10.483, 8.704, 20.577], [0.936, 8.305, 18.164], [10.466, 0.637, 22.925], [8.718, 10.021, 22.638], [9.339, 1.261, 18.512], [6.966, 9.699, 24.45], [8.717, 7.297, 22.446], [8.713, 2.047, 22.439], [3.387, 4.721, 19.395], [10.084, 5.883, 16.55], [7.394, 3.415, 20.076], [5.215, 8.551, 24.027], [10.362, 6.218, 20.822], [1.131, 1.673, 13.69], [1.714, 8.553, 24.031], [1.714, 4.774, 22.641], [6.959, 0.929, 20.727], [5.215, 10.022, 22.635], [8.714, 3.298, 24.025], [8.647, 9.288, 18.921], [8.716, 4.772, 22.638], [2.231, 5.152, 15.518], [8.621, 7.574, 20.294], [3.466, 2.006, 24.394], [3.47, 7.257, 24.403], [7.197, 0.494, 17.175], [6.965, 5.886, 22.929], [3.624, 0.917, 20.736], [10.542, 9.994, 19.1], [9.872, 3.469, 15.228], [5.213, 4.774, 22.639], [6.962, 7.258, 24.398], [6.964, 2.006, 24.392], [5.92, 5.663, 17.004], [4.829, 9.619, 19.2], [5.211, 7.298, 22.443], [1.851, 5.907, 18.719], [5.213, 2.047, 22.438], [10.462, 2.005, 24.397], [1.714, 10.022, 22.638], [3.465, 0.637, 22.923], [1.712, 7.3, 22.448], [3.37, 6.236, 20.834], [9.071, 2.308, 20.295], [8.716, 8.55, 24.029], [3.247, 6.668, 14.492], [3.464, 9.699, 24.451], [1.712, 2.05, 22.441], [5.214, 3.298, 24.024], [10.467, 9.697, 24.454], [10.462, 7.255, 24.407], [1.464, 7.295, 20.315], [10.464, 5.888, 22.932], [1.83, 2.134, 20.303], [1.713, 3.3, 24.027], [6.967, 0.635, 22.923], [3.464, 5.888, 22.931], [6.763, 10.216, 19.12], [2.93, 8.801, 20.38], [5.202, 4.083, 19.098], [8.346, 6.531, 18.662], [7.008, 5.137, 19.029], [4.822, 7.975, 20.494], [5.356, 2.437, 20.353], [6.964, 4.446, 24.452], [7.006, 6.049, 20.804], [3.515, 7.02, 16.707], [10.562, 0.807, 20.762], [4.939, 6.724, 18.923], [10.464, 4.446, 24.454], [1.393, 6.754, 17.01], [3.463, 4.446, 24.454], [4.645, 5.168, 14.814], [5.553, 1.518, 16.72], [5.698, 0.228, 15.246], [1.973, 0.555, 18.798], [8.301, 4.065, 17.463], [3.386, 10.195, 19.711], [3.882, 1.403, 16.829], [1.156, 6.163, 13.056], [5.772, 8.37, 16.944], [8.648, 0.933, 17.164], [5.957, 4.781, 15.691], [10.683, 3.328, 20.226], [9.562, 0.852, 15.832], [8.953, 4.722, 16.109], [4.287, 8.458, 14.714], [0.22, 8.767, 12.5], [7.56, 5.331, 15.142], [1.43, 7.756, 15.067], [0.356, 7.416, 13.675], [2.529, 3.045, 18.541], [6.777, 8.614, 20.458], [6.955, 8.06, 14.534], [2.499, 1.701, 17.676], [3.424, 3.445, 20.874], [10.724, 1.94, 15.296], [2.681, 2.249, 13.118], [5.611, 1.536, 18.592], [3.422, 4.26, 15.188], [3.425, 2.845, 14.446], [1.368, 1.956, 16.449], [5.92, 3.049, 16.128], [7.839, 6.797, 14.545], [5.748, 9.02, 15.294]]}, "run_times": ["melt and quench of 2 cells with the learned potential PET-MAD, 64 runs (177 atoms): 2,160 to 5,797 s each on 4 vCPUs (AMD EPYC, Intel Xeon).", "r²SCAN relaxation, 128 runs (177 atoms): 133 to 955 s each on 16 vCPUs (AMD EPYC, Intel Xeon).", "HSE06 single point, 4 runs (177 atoms): 702 to 1,275 s each on 16 vCPUs (AMD EPYC, Intel Xeon)."]}